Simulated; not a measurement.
{"formula": "Fe2Se3", "space_group": "C2/m", "property": "magnetic ground state among collinear orders", "method": {"name": "r²SCAN", "program": "dft", "known_error": "On metals of V to Ni other than oxides and halides in our tests, it told rightly whether a magnet has a net moment or is an antiferromagnet in 82 of 96, made strong magnets' net moments 14% too large on average, and gave moments to 13 of 22 that have no magnetic order. Its competing phases and elements may have used any of our builds. Put on one zero, their energies agreed within 0.13 meV per atom in nine of ten, but about one magnetic run in fifty ended in another state."}, "notes": ["The moments are spins alone, and a site's is that within a sphere whose radius is about 0.4 of its atom's shortest bond.", "A label such as Fe1 counts that element's sites, in the structure's order.", "The polarisation is averaged over about 0.1 eV.", "Moments that are too large can reverse the polarisation's sign, as they do in iron.", "Without a U, r²SCAN can turn an insulating sulfide or selenide with moments into a metal, as r²SCAN did GaV₄S₈ in our tests, though most such metals had no gap in HSE06 either.", "r²SCAN can give a metal moments that are too large, or that the real one lacks, and can choose the wrong order."], "caution": "Some of these results are doubtful; see the notes after them.", "values": {"magnetic_order": "ferrimagnetic", "kind_of_order_is_decided_in_this_method": true, "net_moment_μB_per_formula_unit": 0.0, "site_moments_μB": {"Fe1": 3.43, "Fe2": -3.43, "Se1": -0.07, "Se3": 0.06}, "spin_polarisation_at_fermi_level_percent": 47, "list_of_orders": [{"order": "the ground state's order (spins opposed in all of the Fe1–Fe2 pairs at 3.18 Å, none of the Fe1–Fe1 pairs at 3.62 Å, none of the Fe2–Fe2 pairs at 3.68 Å, none of the Fe1–Fe1 pairs at 4.05 Å, all of the Fe1–Fe2 pairs at 4.53 Å and all at 4.82 Å)", "energy_meV_per_magnetic_atom": -289}, {"order": "spins opposed in all of the Fe1–Fe2 pairs at 3.18 Å, none of the Fe1–Fe1 pairs at 3.62 Å, none of the Fe2–Fe2 pairs at 3.68 Å, all of the Fe1–Fe1 pairs at 4.05 Å, all of the Fe1–Fe2 pairs at 4.53 Å and all at 4.82 Å", "energy_meV_per_magnetic_atom": -279}, {"order": "spins opposed in all of the Fe1–Fe2 pairs at 3.18 Å, none of the Fe1–Fe1 pairs at 3.62 Å, all of the Fe2–Fe2 pairs at 3.68 Å, none of the Fe1–Fe1 pairs at 4.05 Å, none of the Fe1–Fe2 pairs at 4.53 Å and all at 4.82 Å", "energy_meV_per_magnetic_atom": -221}, {"order": "parallel spins", "energy_meV_per_magnetic_atom": 0}]}, "structure": {"cell": {"a": 13.252, "b": 3.621, "c": 8.485, "beta": 104.14}, "sites": [["Fe", "4i", 0.144, 0, 0.3184], ["Fe", "4i", 0.3403, 0, 0.1646], ["Se", "4i", 0.1383, 0, 0.0286], ["Se", "4i", 0.2058, 0, 0.6395], ["Se", "4i", 0.4809, 0, 0.681]], "relaxed_in": "r²SCAN", "starting_structure": "a calculated one from the Open Quantum Materials Database"}, "ground_state": {"method": "r²SCAN", "program": "dft", "energy_above_hull_meV_per_atom": 97}, "notes_on_the_results": {"notes": ["By their coarse meshes of k-points, the list's energies can be several meV off.", "Its opposed Fe moments are equal, as in an antiferromagnet, and it counts as ferrimagnetic only because no symmetry relates their sites. Spins are opposed in all of the Fe1–Fe2 pairs at 3.18 Å and in none of the Fe1–Fe1 pairs at 3.62 Å.", "This is the lowest state found from 44 collinear starts. The list's distances and energies, per Fe, are from rougher runs with fewer k-points, on one structure close to the final one. With the two compared states relaxed and with the full k-points, this state lies 182 meV per Fe below parallel spins. The list leaves out further states, from −214 up."]}}